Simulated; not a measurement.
{"formula": "Ca2ZnRhO6", "space_group": "P2_1/c", "property": "effective masses", "method": {"name": "r²SCAN without spin–orbit coupling or phonons, as the bare bands' conductivity masses, averaged over each edge's carriers at 300 K", "program": "The DFT code and BoltzTraP2 26.3.1", "known_error": "We have no test on magnets or on bands as narrow as its holes', whose masses depend strongly on the functional, and whose real carriers often hop as small polarons."}, "notes": ["A carrier's mass is the harmonic mean over directions.", "The distance to the next band is the least at one k-point, among the states within 0.1 eV of the edge.", "The masses are averaged over magnetic domains.", "The moments are held in their order, which a real crystal may have lost at 300 K. Another order, even of nearly the same energy, can halve or double a heavy mass.", "The remaining notes are on the crystal's structure and ground state.", "r²SCAN can choose the wrong magnetic order, or give one to a crystal that really has none."], "caution": "Some of these results are doubtful; see the notes after them.", "values": {"electron_mass_mₑ": 2.3, "electron_masses_by_direction_mₑ": {"at 27° from [101]": 1.6, "along b": 2.7, "at 9° from [10−1]": 3.5}, "electron_density_of_states_mass_mₑ": 3.9, "effective_density_of_conduction_states_at_300_K_per_cm3": 2e+20, "distance_to_the_next_conduction_band_of_its_spin_eV": 0.03, "hole_mass_mₑ": 4.4, "hole_masses_by_direction_mₑ": {"normal to the ab plane": 2.7, "along b": 6.0, "along a": 6.6}, "hole_density_of_states_mass_mₑ": 5.4, "effective_density_of_valence_states_at_300_K_per_cm3": 3.1e+20, "distance_to_the_next_valence_band_of_its_spin_eV": 0.05}, "structure": {"cell": {"a": 5.368, "b": 5.578, "c": 9.321, "beta": 125.13}, "sites": [["Ca", "4e", 0.2342, 0.0614, 0.7487], ["Zn", "2a", 0, 0, 0], ["Rh", "2d", 0.5, 0, 0.5], ["O", "4e", 0.1618, 0.1919, 0.4534], ["O", "4e", 0.2613, 0.7124, 0.4489], ["O", "4e", 0.3515, 0.0286, 0.2568]], "relaxed_in": "r²SCAN", "starting_structure": "a calculated one from the Alexandria database"}, "ground_state": {"method": "r²SCAN", "program": "dft", "energy_above_hull_meV_per_atom": 44, "magnetic_order": "antiferromagnetic"}, "notes_on_the_results": {"notes": ["HSE06 puts a band edge in another valley, so the masses may differ from these.", "The gap of these bands, 0.48 eV, is well under HSE06's, 1.30, but HSE06 can overstate the gaps of such compounds, so either may be the nearer.", "The real crystal may be a metal, without these band edges.", "The magnetic cell is twice as large as the crystal's primitive cell. That folds the bands, so the next band can be the same one, brought from another wavevector.", "The remaining notes are on the crystal's structure and ground state.", "Without a U, the gap in r²SCAN of a compound with moments on an open d shell can be several times too narrow.", "The ground state leaves out spin–orbit coupling, which is strong on Rh, and can change or remove the moments, and with them the order and any gap."]}, "run_times": {"this_property": ["r²SCAN single point with band energies, 7 runs (40 atoms, 96 k-points, spin-polarised): from 76 s (bands at 68 k-points) to 2.4 min (bands at 160 k-points) on 16 vCPUs (AMD EPYC), summing to 14 min.", "BoltzTraP2, band interpolation and Boltzmann transport (40 atoms, 36 bands, 595 irreducible k-points): 14 s on 4 vCPUs (AMD EPYC).", "Together these used 3.8 vCPU-hours."]}}